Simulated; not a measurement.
{"step": "Ir(C2H4)2(acac)* → Ir(C2H4)2* + acac*", "abbreviations": {"acac": "acetylacetonate, C5H7O2"}, "face": "Ir(111)", "about": "Part of a network of reactions for the thermal atomic layer deposition of Ir on itself. The slab was cut from the crystal at rev-vdW-DF2's lattice (a = 3.859 Å), and is 11.1 Å thick, with its lowest 67% of atoms held. In rev-vdW-DF2's tests of this slab with Cl, CO and an adatom, a finer k-mesh than the energies' moved an energy of adsorption by up to 0.02 eV (1.0%), a wider cell (where the site was the same) by 0.05 eV (2.3%), and more held layers by 0.06 eV (2.9%), where the percentages are of those energies' mean size.", "method": "Plane-wave PAW DFT in our DFT code. rev-vdW-DF2 made the structures and vibrations, from starts that learned potentials proposed, and r²SCAN+rVV10, optB88-vdW and RPBE are single points on those structures. optB88-vdW is close kin to rev-vdW-DF2, so their agreement shows little, and RPBE has no dispersion, so it binds large fragments too weakly. A star marks what is adsorbed. Each fragment is alone in its cell on a clean face, where a film that grows is crowded and rough. Energies are electronic, with no zero-point energy unless they say so. The slab is Ir150, with its lowest 100 atoms held, in a cell of 1.61 nm² by 30 Å, with a dipole correction. Its k-mesh is 2×2 shifted for structures and 3×3 shifted for energies, which are extrapolated from a Gaussian smearing of 0.2 eV. Each energy had a search for lower electronic states. rev-vdW-DF2's also tested for a magnet, and the other methods have spin only where it found one. Wavenumbers are with the slab held still, so by the reduced mass the stretch of a bond to one of its atoms is too low, by up to about half where that atom is much the lighter. Reactants and products are each at their lowest found, and apart, from runs that aren't among those timed here. For a metal complex that any cycle doses, a whole silane, H2, O2, O3 and N2O, that is only among the forms in which it lands from the gas. Free molecules and solids were relaxed in rev-vdW-DF2 too, in cells and meshes of their own, and each method has one cutoff for them and the slab. Atoms count as bonded within 1.22 times the sum of their covalent radii plus 0.1 Å, and hollows of different stacking aren't told apart.", "search": "The learned potential PET-MAD began 32 scans, and refined the lowest, which it also tried at 24 other places. Another learned potential climbed from 32 copies of the lowest tops. DFT tried 3 of the lowest paths, and a lower one may exist. Moves between sites and conformers are taken to be faster than the step. One calculator jumped between all these structures, which is the likely cause of any warning on its trajectory's energy.", "known_errors": ["Against 15 barriers of small molecules on Ru, Rh, Ir and NiAl, derived from measurements (three are those of functionals that match molecular beams, one of them RPBE), the mean absolute error was 0.41 eV (46% of the mean size) in rev-vdW-DF2, 0.50 (55%) in r²SCAN+rVV10, 0.35 (39%) in optB88-vdW and 0.16 (18%) in RPBE. On average rev-vdW-DF2 put the 7 from the gas 0.56 eV (77%) too low, the 5 splittings on the surface 0.29 eV (31%) too low and the 3 recombinations 0.28 eV (22%) too high. In rev-vdW-DF2, 29 differences between them of over 0.2 eV (0.87 on average) were 58% off, and 86% had the right sign. So rev-vdW-DF2 missed our pass mark (0.2 eV and 25%, with differences under 50% off and 85% right in sign). RPBE met it. Trends between faces are barely tested. No measured case had a halogen, a precursor or a large ligand, or was on Mo or a silicide.", "In all 26 whole reactions that were checked against tabulated enthalpies (of metal halides, carbonyls and RuO₄), all four methods put the way from the gaseous precursor to the film too far uphill, by a mean 1.6 to 1.9 eV a molecule (47% to 57% of the mean size). Their spread doesn't show this error, and how it's shared among the steps is unknown.", "A random 162 steps were searched again on PET-MAD alone, about three times as hard and from another seed. In rev-vdW-DF2 its top was over 0.1 eV lower (about 14% of a typical barrier) in 24, and that much higher in 11. Only 10 of the lower ones were converged saddles that lead to the products, and those were at most 0.5 eV lower.", "As a test of the program alone, VASP made r²SCAN+rVV10 single points on the same structures for 1099 steps of smaller fragments without spin. Its barriers differed from our DFT code's by a mean 0.004 eV (0.6% of their mean size), and by at most 0.03."], "outcome": "The top is a saddle that was converged on DFT's forces, with a negative curvature along its mode. DFT relaxations from its two sides gave the structures before and after it. Those could stop at 0.05 eV/Å, so either may be a shelf and no true minimum. It's the highest point of a path of several stages, not all of which DFT followed.", "top_above_the_reactants_eV": {"rev-vdW-DF2": 0.44, "r²SCAN+rVV10": 0.47, "optB88-vdW": 0.46, "RPBE": 0.32, "range": "0.15 eV, 36% of their mean size (0.03 eV without RPBE)"}, "top_above_the_free_molecule_eV": {"rev-vdW-DF2": -2.04, "r²SCAN+rVV10": -2.59, "optB88-vdW": -2.02, "RPBE": 0.65, "range": "3.24 eV, 178% of their mean size (0.57 eV without RPBE)", "signs": "differ, but only by RPBE's"}, "reaction_energy_eV": {"rev-vdW-DF2": -0.51, "r²SCAN+rVV10": -0.61, "optB88-vdW": -0.42, "RPBE": -0.75, "range": "0.33 eV, 58% of their mean size (0.19 eV without RPBE)", "signs": "agree"}, "rates": {"about": "By transition-state theory, at kT/h over the highest in free energy of the top and the two sides, with no tunnelling, diffusion or count of equivalent paths. Where two fragments meet, a constant is per site, and is to be multiplied by both coverages. The adsorbate's atoms vibrate harmonically on a rigid slab, with imaginary modes and those under 50 cm⁻¹ raised to that, which understates the entropy of what is loosely bound.", "°C": [200, 300, 400], "forward": {"rev-vdW-DF2_zero_point_change_to_the_top_eV": -0.06, "rev-vdW-DF2_prefactor_over_the_top_at_300_°C_per_s": "9.0e+12", "log10_rate_constant_per_s": {"rev-vdW-DF2": [8.9, 9.6, 10.2], "r²SCAN+rVV10": [8.6, 9.4, 10.0], "optB88-vdW": [8.7, 9.5, 10.1], "RPBE": [10.2, 10.7, 11.1], "range": [1.6, 1.3, 1.1], "range_without_RPBE": [0.3, 0.2, 0.2]}}, "backward": {"rev-vdW-DF2_zero_point_change_to_the_top_eV": 0.01, "rev-vdW-DF2_prefactor_over_the_top_at_300_°C_per_s": "1.0e+12", "log10_rate_constant_per_s": {"rev-vdW-DF2": [1.7, 3.5, 4.8], "r²SCAN+rVV10": [0.5, 2.5, 3.9], "optB88-vdW": [2.6, 4.2, 5.4], "RPBE": [0.5, 2.6, 4.0], "range": [2.1, 1.7, 1.5], "range_without_RPBE": [2.1, 1.7, 1.5]}}, "from_the_gas": {"about": "Of an ideal gas that is trapped at every collision, and then either leaves or takes this step, on 15 sites a nm².", "collisions_per_site_and_s_at_10_Pa": [4300.0, 3900.0, 3600.0], "log10_chance_per_collision": {"rev-vdW-DF2": [0.0, 0.0, 0.0], "r²SCAN+rVV10": [0.0, 0.0, 0.0], "optB88-vdW": [0.0, 0.0, 0.0], "RPBE": [-13.7, -12.5, -11.6], "range": [13.7, 12.5, 11.6], "range_without_RPBE": [0.0, 0.0, 0.0]}}}, "in_rev-vdW-DF2": {"apart": {"Ir(C2H4)2(acac)*": "Ir to 3 Ir; C to 1 Ir (×2); O to 1 Ir", "Ir(C2H4)2*": "Ir to 3 Ir; C to 1 Ir", "acac*": "O to 1 Ir (×2); C to 1 Ir (×2)"}, "along_the_path": {"before": {"eV_against_the_top_on_the_structures_mesh": -0.04, "parting_Ir1–O19_Å": 2.23, "bonded": "Ir to 3 Ir; C to 1 Ir (×2); O to 1 Ir (×2)"}, "top": {"eV_against_the_top_on_the_structures_mesh": 0.0, "parting_Ir1–O19_Å": 2.61, "bonded": "Ir to 3 Ir; C to 1 Ir (×2); O to 1 Ir (×2)"}, "after": {"eV_against_the_top_on_the_structures_mesh": -0.78, "parting_Ir1–O19_Å": 3.53, "bonded": "Ir to 3 Ir; C to 1 Ir (×2); O to 1 Ir (×2)"}}, "at_the_top": {"bonds_to_the_slab_Å": {"Ir1–Ir(s)": [2.61, 2.68, 2.94], "C18–Ir(s)": [2.2], "O19–Ir(s)": [2.06], "C20–Ir(s)": [2.09], "O27–Ir(s)": [2.14]}, "own_bonds_Å": {"Ir1–C2": 2.13, "Ir1–C5": 2.11, "C2–C5": 1.43, "Ir1–C8": 2.16, "Ir1–C11": 2.16, "C8–C11": 1.42, "C14–C18": 1.52, "C18–O19": 1.38, "C18–C20": 1.55, "C20–C22": 1.49, "C22–C23": 1.5, "C22–O27": 1.25}, "bader_charge_e": -0.27, "bader_charges_e": {"Ir1": 0.42, "C2": -0.09, "C5": -0.07, "C8": -0.1, "C11": -0.09, "C14": 0.03, "C18": 0.46, "O19": -0.97, "C20": -0.12, "C22": 0.85, "C23": 0.01, "O27": -1.06}, "work_function_eV": {"clean": 5.75, "with_it": 4.51}, "d_band_centre_of_the_bonded_atoms_when_clean_eV": -2.13, "largest_move_of_a_slab_atom_Å": 0.14, "wavenumbers_cm-1": "35i 52 61 74 95 105 109 115 121 152 156 180 199 207 210 238 252 257 280 342 367 380 424 430 474 485 535 559 609 672 704 721 764 783 792 847 857 872 891 931 942 949 963 976 988 1001 1010 1082 1104 1155 1164 1169 1176 1188 1257 1330 1340 1397 1397 1404 1410 1412 1423 1452 1468 1520 2894 2905 2940 2957 2995 3000 3000 3012 3014 3033 3036 3057 3082 3083 3103", "structure_Å": "Ir1 0.00 0.00 2.27; C2 0.34 -1.77 3.39; H3 -0.11 -1.71 4.39; H4 0.07 -2.66 2.81; C5 1.58 -1.12 3.11; H6 2.27 -1.56 2.38; H7 2.09 -0.54 3.89; C8 -0.11 0.97 4.19; H9 0.34 0.37 4.99; H10 -1.13 1.30 4.38; C11 0.72 1.73 3.33; H12 1.81 1.71 3.44; H13 0.33 2.63 2.84; C14 -3.21 3.42 3.19; H15 -4.18 3.94 3.17; H16 -3.09 2.93 4.17; H17 -2.41 4.17 3.08; C18 -3.13 2.39 2.08; O19 -1.88 1.80 2.02; C20 -4.23 1.31 2.06; H21 -5.13 1.71 2.56; C22 -3.83 0.05 2.75; C23 -4.08 -0.08 4.22; H24 -5.17 -0.17 4.37; H25 -3.77 0.83 4.75; H26 -3.59 -0.96 4.63; O27 -3.30 -0.95 2.19; Ir(s) 1.05 1.06 0.04; Ir(s) -0.36 -1.34 0.05; Ir(s) -1.66 1.09 0.10; Ir(s) -3.16 3.40 0.12; Ir(s) -4.53 1.06 0.01; Ir(s) -3.13 -1.30 0.09"}}, "notes": ["Whatever has over nine atoms other than H is in a wider cell than the rest. Each energy is taken against its own cell's clean slab.", "In RPBE the reactant lies above the free molecule at this structure, so that method's rates here mean little."], "doubts": ["Some of these results are doubtful; see the notes after them."], "notes_on_the_results": {"doubts": ["On PET-MAD the molecule broke as it landed in 23 of 112 tries, so it probably also has a faster way to split than this one."]}, "run_times": ["a search for a fragment's poses with the learned potential PET-MAD (177 atoms): 3,212 s on 16 vCPUs (AMD EPYC).", "a search for a step's saddles with the learned potential PET-MAD (177 atoms): 5,552 s on 16 vCPUs (AMD EPYC).", "rev-vdW-DF2 search for a saddle and its ends in our DFT code, with the learned potential PET-MAD choosing the steps (177 atoms): 6,906 s on 16 vCPUs (AMD EPYC).", "rev-vdW-DF2 relaxation of a slab in our DFT code (150 atoms): 177 s on 16 vCPUs (AMD EPYC).", "a run of our DFT code that needed more memory, 2 runs (150 to 177 atoms): 260 to 441 s each on 16 vCPUs (AMD EPYC).", "rev-vdW-DF2 single point on a slab in our DFT code, with a search for lower electronic states, 2 runs (150 to 177 atoms): 962 to 1,594 s each on 32 vCPUs (AMD EPYC, Intel Xeon).", "r²SCAN+rVV10 single point on a slab in our DFT code, with a search for lower electronic states, 2 runs (150 to 177 atoms): 475 to 1,075 s each on 16 vCPUs (AMD EPYC).", "optB88-vdW single point on a slab in our DFT code, with a search for lower electronic states, 2 runs (150 to 177 atoms): 189 to 350 s each on 16 vCPUs (AMD EPYC).", "RPBE single point on a slab in our DFT code, with a search for lower electronic states, 2 runs (150 to 177 atoms): 123 to 289 s each on 16 vCPUs (AMD EPYC).", "rev-vdW-DF2 single point on a slab in our DFT code, with a search for lower electronic states (150 atoms): 111 s on 16 vCPUs (AMD EPYC).", "searches for saddles and their ends with a learned potential, and not DFT (177 atoms): 33 s on one shared H100.", "rev-vdW-DF2 force constants of an adsorbate by finite differences in our DFT code, 5 runs (177 atoms): 2,529 to 3,924 s each on 16 vCPUs (AMD EPYC)."]}